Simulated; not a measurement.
{"reaction": "Ti(NHtBu)(OMe)3 → Ti(NH2)(OMe)3 + Me2C=CH2", "what": "Loss of an alkene from NHtBu in (tert-butylamido)trimethoxotitanium, in the gas", "ligands": {"NHtBu": "tert-butylamido", "OMe": "methoxo", "NH2": "amido"}, "about": "Each species is calculated as one uncharged molecule in vacuum, in its lowest form found, whatever its form in a real solid, liquid or vapour. Molecules are chosen to fill series, and some have never been made.", "series": ["Loss of an alkene from NHtBu in M(NHtBu)(OMe)3, in the gas", "Loss of an alkene from X in Ti(OMe)3X, in the gas", "Loss of an alkene from NHtBu in Ti(NHtBu)Z3, in the gas"], "method": {"program": "The DFT code, in Gaussian basis sets, with all electrons and scalar relativity (X2C).", "structures": "Shapes, conformers and spins were searched with the learned potential OrbMol-v2. The lowest few of each spin were then relaxed in PBE0-D3(BJ), which also gave the harmonic vibrations. That used x2c-TZVPPall on C and H, and the energies' basis on other atoms.", "energies": "Single points on those structures, each with a search for lower electronic states, in x2c-TZVPPall (quadruple zeta from K on) with added diffuse functions, and with no counterpoise correction. Open shells are unrestricted, and so is a singlet where that lowers it. Each species has the spin that is lowest in ωB97M-V, which is the main method. ωB97M(2) is a double hybrid.", "CCSD(T)": "On restricted Hartree–Fock orbitals, in x2c-TZVPPall, plus MP2's change on going to x2c-QZVPPall with added diffuse functions. Hf to Hg instead have cc-pwCVTZ-PP and cc-pwCVQZ-PP, with core potentials. The valence is correlated, with any shells just under it, and the rest is frozen. It isn't extrapolated to a complete basis.", "thermal_terms": "An ideal gas at 1 bar, of rigid rotors with PBE0-D3(BJ)'s unscaled harmonic vibrations. The entropy of modes under about 100 cm⁻¹ is damped by Grimme's formula. Only one conformer counts, so entropies and free energies of floppy molecules are rough. All the methods share these terms, and the spin–orbit shift.", "charges_and_bond_orders": "Intrinsic charges and spin populations come from the DFT code's own form of intrinsic atomic orbitals, and bond orders are Wiberg–Mayer indices in similar orbitals.", "spin_orbit_coupling": "Only degenerate radicals' first-order lowering is counted, from their PBE0 orbitals, or for a free atom from the DFT code's built-in PBE atom."}, "check_against_measurements": "This kind of step is unchecked, as the check had no such case. On 16 measured enthalpies of reductive elimination (of H2, CH4, SiH4 or a halogen, mostly from groups 13 and 14), ωB97M-V is off by a mean of 11 kJ/mol (3.7%), and passes the marks that were set beforehand.", "check_of_the_search": "Of 139 random reactions that were searched again, with 2.5 times the effort and other random starts, 0 of 263 species and 2 of 32 saddles came out over 4 kJ/mol lower. The largest fall in a barrier was 41 kJ/mol (13%). The reaction enthalpies moved by a mean of 0.1 kJ/mol (0.04%). That leaves out 1 whose repeat hadn't ended.", "products_less_reactants": {"enthalpy_at_298_K_kJ_per_mol": {"ωB97M-V": 70.9, "PBE0-D3(BJ)": 78.5, "r²SCAN-D4": 72.3, "ωB97M(2)": 77.4, "CCSD(T)": 77.4}, "agreement": "The 5 values agree on its sign. They span 8 kJ/mol, or 11% of ωB97M-V's.", "its_parts_kJ_per_mol": {"ωB97M-V electronic energy": 81.4, "spin–orbit shift": 0.0, "PBE0-D3(BJ) zero-point energy": -13.2, "heating to 298 K": 2.7}, "PBE0-D3(BJ)_entropy_at_298_K_J_per_mol_K": 187, "ωB97M-V_Gibbs_energy_at_1_bar_kJ_per_mol": {"298 K": 15, "500 K": -25, "700 K": -65}, "D3(BJ)_dispersion's_part_of_PBE0's_value_kJ_per_mol": 20.7}, "barrier": {"path": "One step, in the reactant's spin, in which a hydrogen moves from the alkyl group's second carbon to the ligand's donor atom, whose bond to that group breaks. No other mechanism was searched, and one may be faster.", "search": "It's the lowest found in 48 tries with the learned potential OrbMol-v2, refined in PBE0-D3(BJ). Only the potential's own saddle, which lies close by, was followed downhill to both sides.", "check_against_measurements": "This kind of step is unchecked, as the check had no such case. A check on 9 measured activation energies (of β-hydride elimination from alkyls of B, Al and Ga, and of the decay of SiH4, Si2H6 and GeH4) missed its marks, as only 5 gave a saddle in PBE0. With ωB97M-V added for such saddles, 9 of the same cases give one, and ωB97M-V is off by a mean of 10 kJ/mol (6.3%), and most on Si2H6, whose saddle lies under its products. Its changes between like molecules are 83% off, and too few are clear for a verdict.", "from_the_separate_reactants_to_the_saddle_without_tunnelling": {"enthalpy_at_298_K_kJ_per_mol": {"ωB97M-V": 289.8, "PBE0-D3(BJ)": 279.5, "r²SCAN-D4": 271.2, "ωB97M(2)": 289.4, "CCSD(T)": 288.3}, "agreement": "The 5 values agree on its sign. They span 19 kJ/mol, or 6% of ωB97M-V's.", "its_parts_kJ_per_mol": {"ωB97M-V electronic energy": 305.6, "spin–orbit shift": 0.0, "PBE0-D3(BJ) zero-point energy": -16.3, "heating to 298 K": 0.4}, "PBE0-D3(BJ)_entropy_at_298_K_J_per_mol_K": 6, "ωB97M-V_Gibbs_energy_at_1_bar_kJ_per_mol": {"298 K": 288, "500 K": 287, "700 K": 287}, "D3(BJ)_dispersion's_part_of_PBE0's_value_kJ_per_mol": -2.2}, "saddle_in_PBE0-D3(BJ)": {"imaginary_wavenumber_cm⁻¹": 842, "breaking": [{"bond": "C–H", "length_Å": 1.737, "order": 0.26}, {"bond": "N–C", "length_Å": 1.59, "order": 0.81}], "forming": [{"bond": "N–H", "length_Å": 1.121, "order": 0.61}], "moving_hydrogen's_intrinsic_charge_e": 0.29, "centre's_intrinsic_charge_e": 1.46, "atoms_Å": "Ti 0.000 0.000 0.000; C -0.964 1.675 2.656; C -1.893 2.102 1.534; C -3.341 1.838 1.902; C -1.632 3.460 0.967; N -1.580 1.219 0.249; H 0.080 1.846 2.383; H -1.090 0.623 2.930; H -1.172 2.284 3.536; H -4.005 2.166 1.097; H -3.532 0.781 2.109; H -3.597 2.410 2.794; H -2.498 4.119 0.951; H -0.754 3.960 1.378; H -1.412 2.219 -0.229; H -2.454 0.855 -0.125; C 2.137 2.280 0.228; O 1.312 1.163 0.108; H 1.550 3.191 0.097; H 2.604 2.296 1.216; H 2.925 2.244 -0.530; C 0.106 -0.753 -2.978; O -0.202 -0.694 -1.621; H 0.837 0.014 -3.252; H 0.517 -1.736 -3.227; H -0.800 -0.597 -3.570; C 0.545 -1.798 2.433; O 0.042 -1.268 1.248; H -0.280 -2.087 3.089; H 1.146 -2.688 2.223; H 1.169 -1.070 2.961"}}, "rates": {"method": "Transition-state theory for this one path, with no tunnelling or recrossing. It's capped where the step or its reverse would outrun the collisions of hard spheres 5 Å across. It's the forward rate alone, in the high-pressure limit, so a small molecule at a reactor's pressure can be far slower, and a surface far faster. The rates aren't checked against measurements, and an error of 10 kJ/mol changes one 8-fold at 300 °C. The methods share their entropies, whose error can be tenfold too, and isn't in the spread.", "200 °C": {"log10_of_the_rate_per_s": {"ωB97M-V": -18.7, "PBE0-D3(BJ)": -17.6, "r²SCAN-D4": -16.7, "ωB97M(2)": -18.7, "CCSD(T)": -18.6}, "spread_across_methods_in_powers_of_ten": 2.0, "in_ωB97M-V": {"set_by": "the saddle", "ΔH_kJ_per_mol": 290, "log10_of_the_prefactor_of_exp(−ΔH/RT)_per_s": 13.3}}, "300 °C": {"log10_of_the_rate_per_s": {"ωB97M-V": -13.1, "PBE0-D3(BJ)": -12.1, "r²SCAN-D4": -11.4, "ωB97M(2)": -13.0, "CCSD(T)": -12.9}, "spread_across_methods_in_powers_of_ten": 1.7, "in_ωB97M-V": {"set_by": "the saddle", "ΔH_kJ_per_mol": 290, "log10_of_the_prefactor_of_exp(−ΔH/RT)_per_s": 13.3}}, "400 °C": {"log10_of_the_rate_per_s": {"ωB97M-V": -9.1, "PBE0-D3(BJ)": -8.3, "r²SCAN-D4": -7.7, "ωB97M(2)": -9.1, "CCSD(T)": -9.0}, "spread_across_methods_in_powers_of_ten": 1.4, "in_ωB97M-V": {"set_by": "the saddle", "ΔH_kJ_per_mol": 290, "log10_of_the_prefactor_of_exp(−ΔH/RT)_per_s": 13.4}}}, "species": [{"species": "Ti(NHtBu)(OMe)3", "name": "(tert-butylamido)trimethoxotitanium", "formula": "C7H19NO3Ti", "spin": "singlet", "starts_relaxed": {"by the learned potential": 40, "by DFT, until clearly higher": 2}, "in_PBE0-D3(BJ)": {"bonds_to_the_centre": [{"ligand": "NHtBu", "count": 1, "distances_Å": {"Ti–N": 1.889}, "bond_order": 1.02, "relaxed_force_constant_N_per_m": 319, "ligand's_intrinsic_charge_e": -0.32}, {"ligand": "OMe", "count": 2, "distances_Å": {"Ti–O": 1.798}, "bond_order": 0.94, "relaxed_force_constant_N_per_m": 346, "ligand's_intrinsic_charge_e": -0.39}, {"ligand": "OMe", "count": 1, "distances_Å": {"Ti–O": 1.787}, "bond_order": 0.99, "relaxed_force_constant_N_per_m": 365, "ligand's_intrinsic_charge_e": -0.37}], "angles_degrees": {"N–Ti–O": [106, 109, 112], "O–Ti–O": [106, 111, 113]}, "centre's_charge_e": {"intrinsic": 1.46, "Bader": 2.28}, "dipole_moment_D": 0.41, "highest_filled_level_eV": -6.49, "orbital_gap_eV": 5.82, "zero_point_energy_kJ_per_mol": 689.2, "entropy_at_298_K_J_per_mol_K": 595, "strongest_harmonic_infrared_bands_[cm⁻¹,km/mol]": [[626, 318], [1169, 257], [1189, 384], [1198, 441], [1221, 383]], "atoms_Å": "Ti 0.000 0.000 0.000; C -0.958 1.820 2.547; C -1.940 1.952 1.390; C -3.294 1.373 1.801; C -2.101 3.427 1.024; N -1.419 1.224 0.243; H 0.024 2.210 2.269; H -0.845 0.774 2.839; H -1.312 2.378 3.415; H -4.010 1.451 0.979; H -3.188 0.318 2.059; H -3.707 1.904 2.662; H -2.787 3.541 0.181; H -2.501 3.999 1.864; H -1.138 3.854 0.738; H -2.006 1.360 -0.573; C 2.156 2.151 -0.058; O 1.555 0.902 0.030; H 2.911 2.264 0.727; H 2.652 2.273 -1.027; H 1.419 2.955 0.053; C -0.136 -1.793 -2.501; O -0.282 -0.749 -1.597; H -0.193 -2.764 -1.997; H -0.930 -1.749 -3.253; H 0.828 -1.727 -3.017; C 0.879 -1.634 2.395; O 0.095 -1.203 1.331; H 0.392 -1.402 3.349; H 1.025 -2.717 2.343; H 1.863 -1.150 2.385"}}, {"species": "Ti(NH2)(OMe)3", "name": "amidotrimethoxotitanium", "formula": "C3H11NO3Ti", "spin": "singlet", "starts_relaxed": {"by the learned potential": 32, "by DFT, until clearly higher": 3}, "in_PBE0-D3(BJ)": {"bonds_to_the_centre": [{"ligand": "NH2", "count": 1, "distances_Å": {"Ti–N": 1.893}, "bond_order": 1.03, "relaxed_force_constant_N_per_m": 325, "ligand's_intrinsic_charge_e": -0.36}, {"ligand": "OMe", "count": 3, "distances_Å": {"Ti–O": 1.789}, "bond_order": 0.97, "relaxed_force_constant_N_per_m": 341, "ligand's_intrinsic_charge_e": -0.37}], "angles_degrees": {"N–Ti–O": [109, 110], "O–Ti–O": [108, 114]}, "centre's_charge_e": {"intrinsic": 1.48, "Bader": 2.29}, "dipole_moment_D": 0.88, "highest_filled_level_eV": -7.05, "orbital_gap_eV": 6.4, "zero_point_energy_kJ_per_mol": 392.8, "entropy_at_298_K_J_per_mol_K": 493, "strongest_harmonic_infrared_bands_[cm⁻¹,km/mol]": [[627, 208], [1171, 263], [1194, 960], [3005, 306], [3075, 209]], "atoms_Å": "Ti 0.000 0.000 0.000; N 0.771 -0.791 -1.537; H 0.488 -0.600 -2.487; H 1.424 -1.560 -1.521; C 0.264 -1.419 2.698; O 0.067 -1.178 1.345; H -0.695 -1.523 3.216; H 0.825 -0.603 3.168; H 0.828 -2.347 2.834; C -2.633 1.536 -0.276; O -1.647 0.567 -0.409; H -3.387 1.221 0.454; H -2.208 2.490 0.054; H -3.133 1.695 -1.236; C 2.064 2.224 0.196; O 0.959 1.432 0.487; H 2.593 1.854 -0.689; H 1.752 3.256 0.008; H 2.761 2.228 1.041"}}, {"species": "Me2C=CH2", "name": "isobutene", "formula": "C4H8", "smiles": "C=C(C)C", "spin": "singlet"}], "run_times": ["search over shapes, conformers and spins, with the learned potential OrbMol-v2, 3 runs (12 to 31 atoms): 18 to 370 s each on 4 vCPUs (AMD EPYC, Intel Xeon).", "PBE0-D3(BJ) relaxations and vibrations, in the DFT code (31 atoms): 570 s on 16 vCPUs (Intel Xeon).", "single points in four functionals, with PBE0's charges and bond orders, in the DFT code, 2 runs (31 atoms): 164 to 422 s each on 16 vCPUs (AMD EPYC).", "PBE0-D3(BJ) relaxations and vibrations, in the DFT code (19 atoms): 376 s on 8 vCPUs (AMD EPYC).", "single points in four functionals, with PBE0's charges and bond orders, in the DFT code (19 atoms): 106 s on 8 vCPUs (AMD EPYC).", "PBE0-D3(BJ) relaxations and vibrations, in the DFT code (12 atoms): 16 s on 4 vCPUs (AMD EPYC).", "single points in four functionals, with PBE0's charges and bond orders, in the DFT code (12 atoms): 53 s on 4 vCPUs (AMD EPYC).", "CCSD(T) in a triple-zeta basis, and MP2 in a quadruple-zeta one, in the DFT code, 2 runs (31 atoms): 52 to 84 s each on one H200.", "CCSD(T) in a triple-zeta basis, and MP2 in a quadruple-zeta one, in the DFT code (19 atoms): 481 s on 16 vCPUs (AMD EPYC).", "CCSD(T) in a triple-zeta basis, and MP2 in a quadruple-zeta one, in the DFT code (12 atoms): 16 s on 8 vCPUs (AMD EPYC).", "search for the saddle point, with the learned potential OrbMol-v2 (31 atoms): 1,361 s on 4 vCPUs (AMD EPYC).", "PBE0-D3(BJ) saddle search and vibrations, in the DFT code (31 atoms): 281 s on 16 vCPUs (AMD EPYC)."]}